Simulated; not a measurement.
{"formula": "Ag2CuPdF6", "space_group": "P2_1/c", "property": "orbital make-up of the electronic states", "method": {"name": "r²SCAN+U (U = 3 eV on Cu), with Löwdin's projections of the states", "program": "our DFT code", "known_error": "In our tests on eleven compounds of Cr to Ni, VASP's U, which acts on other orbitals than our DFT code's, gave the d states 1 to 9 points more of the valence edge, in one made the lowest empty state another band's, and moved the d states' centre up by up to 0.4 eV and the anion's p down by up to 0.6 in the five where those were compared, while another choice of orbitals often changes a share by 10 to 60% of itself."}, "notes": ["Our DFT code projects the states on free atoms' orbitals, made orthogonal by Löwdin's method, and our own script averages over energy, so counts and shares are approximate.", "A shell's centre is the mean energy of the middle 80% of its filled states, over all its element's atoms, and its marks are the means around their 10% and 90% points. Its count includes its share of the bonds, so a formally empty shell has one too.", "What a shell has below the lowest energy that is counted, as in the 2s bands of N, O and F, is left out, so its count can be short.", "Energies are from the valence-band top, and states are counted down to −12 eV. A shell may have gaps between its marks, so its centre is a mean and needn't be a level. Weight in a distant band can pull a mark far out, and the centre too.", "The U lowers the filled states of the shell that it acts on and raises the empty ones, so these figures depend on its size.", "The shares of the highest filled and the lowest empty state are means over any states that are degenerate with them. Those within 0.3 eV can differ, since a flatter band nearby can outweigh that state.", "The rest of the states lies in shells that aren't named, such as most elements' outer s, or in no orbital, as between the atoms. Most metals' empty p shells aren't projected on, so their neighbours' counts and shares take in part of that weight.", "The remaining notes are on the crystal's structure and ground state.", "r²SCAN+U can choose the wrong magnetic order, or give one to a crystal that really has none.", "Where Cu is beyond divalent, the gap and the moments can be false: r²SCAN with a U gave both to LaCuO₃, whose films are paramagnetic metals (Wang et al., arXiv:2504.07369, 2025)."], "caution": "The crystal's structure or ground state is in some doubt; see the notes after the results.", "values": {"filled_shells": {"Ag 4d": {"electrons_per_atom": 10.0, "centre_eV": -0.8, "lower_mark_eV": -2.4, "upper_mark_eV": -0.3}, "Cu 3d": {"electrons_per_atom": 9.1, "centre_eV": -3.66, "lower_mark_eV": -6.1, "upper_mark_eV": -1.8}, "Pd 4d": {"electrons_per_atom": 8.3, "centre_eV": -1.92, "lower_mark_eV": -5.4, "upper_mark_eV": -0.5}, "F 2p": {"electrons_per_atom": 5.7, "centre_eV": -4.13, "lower_mark_eV": -5.9, "upper_mark_eV": -1.5}}, "shares_within_0.3_eV_of_the_valence_band_top_percent": {"Ag 4d": 51, "F 2p": 27, "Pd 4d": 19, "Cu 3d": 2, "the rest": 2}, "shares_within_0.3_eV_of_the_conduction_band_bottom_percent": {"Pd 4d": 41, "Cu 3d": 36, "F 2p": 18, "the rest": 5}, "shares_of_the_highest_filled_state_percent": {"F 2p": 40, "Pd 4d": 38, "Ag 4d": 16, "Cu 3d": 4, "the rest": 2}, "shares_of_the_lowest_empty_state_percent": {"Pd 4d": 59, "Cu 3d": 19, "F 2p": 13, "the rest": 9}}, "structure": {"cell": {"a": 5.583, "b": 5.593, "c": 10.036, "beta": 122.47}, "sites": [["Ag", "4e", 0.2344, 0.0457, 0.7483], ["Cu", "2a", 0, 0, 0], ["Pd", "2d", 0.5, 0, 0.5], ["F", "4e", 0.1366, 0.2163, 0.4525], ["F", "4e", 0.2276, 0.6905, 0.4481], ["F", "4e", 0.3495, 0.0267, 0.2537]], "relaxed_in": "r²SCAN+U (U = 3 eV on Cu)", "starting_structure": "a calculated one from the Alexandria database"}, "ground_state": {"method": "r²SCAN+U", "program": "our DFT code", "energy_above_hull_meV_per_atom": 12, "magnetic_order": "antiferromagnetic"}, "notes_on_the_results": {"notes": ["The remaining notes are on the crystal's structure and ground state.", "Started from a learned potential's guess instead, DFT relaxes the crystal into another form, with space group P2_1/c and 13.36 Å³ per atom, which is 7 meV per atom lower, and which the energy above the hull doesn't count.", "The electrons with a U may settle in several states, and this is the lowest that a search found in this cell.", "The crystal has moments on Pd, which has no U, and in our tests on such compounds the gap in r²SCAN+U was typically a third of HSE06's."]}, "run_times": {"this_property": ["Our DFT code, r²SCAN+U single point with density of states (20 atoms, 75 k-points, 700-point k-mesh for the density of states, spin-polarised): 3.1 min on 16 vCPUs (AMD EPYC)."]}}